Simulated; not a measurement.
{"formula": "Ba2AuGaTe5", "space_group": "Cmc2_1", "property": "Bader charges", "method": {"name": "r²SCAN+rVV10, with Bader's analysis of the density", "program": "our DFT code", "known_error": "In our tests on over 100 crystals, our DFT code's and VASP's mean charges of an element differed by 0.01 e in the median, and by about 0.3 e at most, in perchlorates, where our DFT code's match a calculation with all the electrons."}, "notes": ["Sites are numbered by element in the order of the structure's list, and are given only where an element's atoms differ by 0.05 e or more.", "A Bader charge is not an oxidation state: in a salt it's usually smaller, and in an alloy it also counts how the atoms share the space.", "Our own script averages the atoms' charges, and gives any maximum of the density on a bond between two like atoms of a non-metal or metalloid to those atoms.", "Electrons between the atoms, as in an electride, count as an atom's unless the density has a maximum there.", "The values leave out spin–orbit coupling."], "caution": "The crystal's structure or ground state is in some doubt; see the notes after the results.", "values": {"mean_charges_e": {"Ba": 1.39, "Au": -0.28, "Ga": 0.65, "Te": -0.63}, "charges_of_unlike_sites_e": {"Te1": -0.7, "Te2": -0.41, "Te3": -0.3, "Te4": -0.78, "Te5": -0.95}, "mean_basin_volumes_Å3": {"Ba": 28.4, "Au": 27.0, "Ga": 17.7, "Te": 40.5}}, "structure": {"cell": {"a": 4.386, "b": 22.654, "c": 12.245}, "sites": [["Ba", "4a", 0, 0.054, 0], ["Ba", "4a", 0, 0.1763, 0.3694], ["Au", "4a", 0, 0.1933, 0.7911], ["Ga", "4a", 0, 0.4094, 0.1315], ["Te", "4a", 0, 0.0422, 0.7211], ["Te", "4a", 0, 0.293, 0.1456], ["Te", "4a", 0, 0.3244, 0.4378], ["Te", "4a", 0, 0.3678, 0.6642], ["Te", "4a", 0, 0.4393, 0.9256]], "relaxed_in": "r²SCAN+rVV10", "starting_structure": "a calculated one from the Alexandria database"}, "ground_state": {"method": "r²SCAN+rVV10", "program": "our DFT code", "energy_above_hull_meV_per_atom": 105, "magnetic_order": "none"}, "notes_on_the_results": {"notes": ["The remaining notes are on the crystal's structure and ground state.", "The crystal's relaxation moved far from the starting structure.", "The ground state's bands, in r²SCAN+rVV10, touch or overlap only slightly, and that functional can close a real gap."]}, "run_times": {"this_property": ["Our DFT code, r²SCAN+rVV10 single point with Bader charges (18 atoms, 160 k-points): 44 s on 16 vCPUs (AMD EPYC)."]}}